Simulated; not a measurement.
{"formula": "Sr2P6O17", "space_group": "P2_1", "property": "electronic permittivity and Born charges", "method": {"name": "HSE06 perturbation theory, with the ions held, on the structure from r²SCAN", "program": "dft", "known_error": "In our tests of HSE06 on 19 crystals without moments, the electronic permittivity was typically 2% from the measured one, and at worst 35% too low."}, "notes": ["The indices and the reflectance, at normal incidence, hold well below the gap and above the vibrations, and the polarisability is by Clausius and Mossotti's relation. A single permittivity is a mean over directions, and the single index and the reflectance follow from the mean electronic permittivity. The principal indices are listed lowest first, and the birefringence is their spread.", "Tensors have x along a and y in the plane of a and b, and a Born tensor is that of the atom at its site's listed position, with a row for each direction of the field. An element's sites are numbered in the structure's order.", "The structure's stability wasn't tested in HSE06.", "The remaining notes are on the crystal's structure and ground state.", "The gap in r²SCAN is typically 20 to 30% too narrow, by our tests."], "values": {"electronic_permittivity": 2.46, "refractive_index": 1.57, "principal_refractive_indices": [1.566, 1.568, 1.574], "birefringence": 0.007, "reflectance_below_the_gap": 0.049, "electronic_polarisability_Å3_per_formula_unit": 26.0, "electronic_permittivity_tensor": [[2.47, 0, -0.01], [0, 2.45, 0], [-0.01, 0, 2.46]], "born_charges_e": [{"site": "Sr1", "mean": 2.61, "tensor": [[2.73, 0.03, -0.05], [0.07, 2.38, 0.14], [0.17, 0.21, 2.74]]}, {"site": "Sr2", "mean": 2.7, "tensor": [[2.73, 0.08, -0.11], [0.01, 2.67, 0.15], [0.09, 0.05, 2.69]]}, {"site": "P1", "mean": 3.54, "tensor": [[3.83, 0.42, 0.16], [-0.09, 3.54, -0.19], [-0.13, -0.17, 3.25]]}, {"site": "P2", "mean": 3.73, "tensor": [[3.99, 0.02, -0.06], [0.46, 3.39, -0.18], [0.3, 0.61, 3.81]]}, {"site": "P3", "mean": 3.59, "tensor": [[3.26, -0.2, -0.09], [0.02, 3.65, 0.23], [-0.36, -0.11, 3.86]]}, {"site": "P4", "mean": 3.51, "tensor": [[3.13, 0.29, -0.33], [-0.14, 3.72, -0.51], [-0.1, -0.16, 3.69]]}, {"site": "P5", "mean": 3.54, "tensor": [[3.88, -0.33, 0.34], [0.11, 3.6, -0.18], [-0.02, 0.15, 3.15]]}, {"site": "P6", "mean": 3.6, "tensor": [[3.42, 0.02, 0.12], [-0.64, 3.92, 0.19], [-0.18, -0.6, 3.45]]}, {"site": "O1", "mean": -1.48, "tensor": [[-1.15, -0.24, -0.26], [-0.08, -1.41, -0.25], [-0.03, -0.28, -1.88]]}, {"site": "O2", "mean": -1.55, "tensor": [[-1.86, 0.35, 0.13], [0.43, -1.56, -0.19], [0.26, -0.24, -1.24]]}, {"site": "O3", "mean": -1.68, "tensor": [[-2.54, 0.78, 0.01], [1.05, -1.62, -0.06], [0.22, -0.05, -0.87]]}, {"site": "O4", "mean": -1.43, "tensor": [[-1.31, 0.07, -0.29], [0.02, -1.31, 0.38], [-0.33, 0.31, -1.67]]}, {"site": "O5", "mean": -1.42, "tensor": [[-1.69, 0.17, 0.61], [0.21, -1.13, -0.19], [0.44, -0.12, -1.45]]}, {"site": "O6", "mean": -1.74, "tensor": [[-1.55, -0.86, -0.37], [-0.96, -2.38, -0.43], [-0.52, -0.73, -1.3]]}, {"site": "O7", "mean": -1.54, "tensor": [[-1.54, -0.37, -0.17], [-0.39, -1.8, -0.17], [-0.32, -0.31, -1.27]]}, {"site": "O8", "mean": -1.73, "tensor": [[-1.07, 0.12, -0.01], [0.25, -3.19, 0.24], [-0.01, 0.47, -0.94]]}, {"site": "O9", "mean": -1.43, "tensor": [[-1.54, 0.01, 0.58], [-0.11, -1.1, 0.03], [0.49, -0.09, -1.64]]}, {"site": "O10", "mean": -1.79, "tensor": [[-1.06, 0.1, 0.61], [-0.01, -0.97, -0.27], [0.55, -0.36, -3.35]]}, {"site": "O11", "mean": -1.53, "tensor": [[-1.14, -0.11, -0.17], [-0.11, -1.67, -0.42], [-0.04, -0.32, -1.77]]}, {"site": "O12", "mean": -1.71, "tensor": [[-0.93, 0.17, 0.06], [-0.07, -3.02, -0.06], [0.11, 0.08, -1.18]]}, {"site": "O13", "mean": -1.72, "tensor": [[-0.96, -0.26, 0.47], [-0.16, -1.36, 0.81], [0.43, 0.77, -2.84]]}, {"site": "O14", "mean": -1.48, "tensor": [[-1.95, -0.07, -0.34], [-0.22, -1.15, -0.2], [-0.44, -0.12, -1.32]]}, {"site": "O15", "mean": -1.78, "tensor": [[-3.35, -0.09, -0.57], [-0.36, -0.93, -0.14], [-0.5, -0.11, -1.06]]}, {"site": "O16", "mean": -1.39, "tensor": [[-1.33, -0.03, -0.52], [0.04, -1.11, -0.13], [-0.46, -0.06, -1.72]]}, {"site": "O17", "mean": -1.43, "tensor": [[-2.02, -0.03, 0.26], [-0.1, -1.13, -0.03], [0.38, 0, -1.12]]}]}, "structure": {"cell": {"a": 7.189, "b": 13.318, "c": 7.204, "beta": 105.33}, "sites": [["Sr", "2a", 0.19, 0, 0.3784], ["Sr", "2a", 0.2155, 0.7143, 0.6716], ["P", "2a", 0.0134, 0.7799, 0.1016], ["P", "2a", 0.2425, 0.4595, 0.0228], ["P", "2a", 0.2592, 0.4911, 0.4466], ["P", "2a", 0.318, 0.2695, 0.4985], ["P", "2a", 0.3243, 0.9666, 0.8817], ["P", "2a", 0.34, 0.1811, 0.8839], ["O", "2a", 0.079, 0.8212, 0.3], ["O", "2a", 0.0946, 0.552, 0.4727], ["O", "2a", 0.1238, 0.1846, 0.8908], ["O", "2a", 0.1443, 0.5239, 0.8617], ["O", "2a", 0.1464, 0.7505, 0.9882], ["O", "2a", 0.1521, 0.3537, 0.031], ["O", "2a", 0.1693, 0.1924, 0.4134], ["O", "2a", 0.2064, 0.3754, 0.4618], ["O", "2a", 0.2269, 0.979, 0.0359], ["O", "2a", 0.2553, 0.5065, 0.2223], ["O", "2a", 0.2469, 0.9033, 0.7091], ["O", "2a", 0.3517, 0.076, 0.7856], ["O", "2a", 0.3634, 0.2614, 0.7338], ["O", "2a", 0.4564, 0.5155, 0.5623], ["O", "2a", 0.455, 0.435, 0.0198], ["O", "2a", 0.479, 0.1921, 0.0709], ["O", "2a", 0.4942, 0.7748, 0.5459]], "relaxed_in": "r²SCAN", "starting_structure": "a measured one from the Crystallography Open Database"}, "ground_state": {"method": "r²SCAN", "program": "dft", "energy_above_hull_meV_per_atom": 0, "magnetic_order": "none"}, "run_times": {"this_property": ["HSE06 single point (50 atoms, 4 k-points): 34 s on 16 vCPUs (Intel Xeon).", "HSE06 DFPT permittivity and Born charges with their ground state (50 atoms, 4 k-points, further k-points of its own for the field's response): 2.1 min on 16 vCPUs (AMD EPYC).", "Together these used 43 vCPU-minutes."]}}